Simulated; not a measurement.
{"formula": "CsRb(SeH)2", "space_group": "Pm", "property": "spin–orbit splittings at the band edges", "method": {"name": "r²SCAN with spin–orbit coupling", "program": "dft", "known_error": "In our tests on 11 semiconductors with no atom heavier than tellurium, r²SCAN's split-off energies were typically 5% under the measured ones (in Carrier and Wei, arXiv:cond-mat/0403409), while its gaps are usually too narrow, and its spin splittings have had only one test against measurement (Sakano et al., arXiv:1205.3005)."}, "notes": ["The bands, and so the gap, were made self-consistent with spin–orbit coupling, with no atom moved.", "The remaining notes are on the crystal's structure and ground state.", "The gap in r²SCAN+rVV10 is typically 20 to 30% too narrow, by our tests."], "values": {"r²SCAN_gap_without_the_coupling_eV": 3.14, "r²SCAN_gap_with_the_coupling_eV": 3.04, "valence_top_at": "Γ", "conduction_bottom_at": "Γ", "valence_spin_splitting_meV": 0, "valence_spin_splitting_coefficient_α_eV_Å": 0.07, "conduction_spin_splitting_meV": 0, "conduction_spin_splitting_coefficient_α_eV_Å": "under 0.05"}, "structure": {"cell": {"a": 4.628, "b": 5.593, "c": 7.26, "beta": 103.45}, "sites": [["Cs", "1a", 0, 0, 0], ["Rb", "1b", 0.4912, 0.5, 0.5119], ["H", "1a", 0.708, 0, 0.3634], ["H", "1b", 0.7975, 0.5, 0.1401], ["Se", "1a", 0.9942, 0, 0.5036], ["Se", "1b", 0.4977, 0.5, 0.0151]], "relaxed_in": "r²SCAN+rVV10", "starting_structure": "a calculated one from the Open Quantum Materials Database"}, "ground_state": {"method": "r²SCAN+rVV10", "program": "dft", "energy_above_hull_meV_per_atom": 34, "magnetic_order": "none"}, "notes_on_the_results": {"notes": ["Without the coupling, neither edge is a threefold level that lies clear of the other bands, so no split-off energy is given.", "Spins at the valence edge: the band's two branches lie within 1 meV of each other. Near Γ they part by 2αk, with a linear coefficient α of 0.07 eV Å along [0 1 0] and next to nothing across it. The spins keep mostly to one axis, roughly along [3 0 1]. Their component along it makes up 100% of their squared length, with each direction of k weighted by its splitting squared. Rashba's pattern makes up 52% of the spins' squared length, with the same weights.", "Spins at the conduction edge: the band's two branches lie within 1 meV of each other. Near Γ they have no splitting that is linear in k, or one with a coefficient under 0.05 eV Å. The fit gives about 0.038, which is too small to be resolved here."]}, "run_times": {"this_property": ["r²SCAN single point, 2 runs (6 atoms): 5 s (48 k-points) and 36 s (216 k-points) on 4 vCPUs (Intel Xeon).", "r²SCAN single point with band energies, 2 runs (6 atoms, 48 k-points): 8 s (bands at 5 k-points) and 17 s (bands at 115 k-points) on 4 vCPUs (Intel Xeon).", "r²SCAN+SOC single point with band energies (6 atoms, 48 k-points, with a search for the band edges over many further k-points): 34 s on 16 vCPUs (Intel Xeon).", "Together these used 13 vCPU-minutes."]}}